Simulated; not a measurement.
{"formula": "AgMgMnCl6", "space_group": "P-31c", "property": "relaxed structure and formation energy", "method": {"name": "r²SCAN+U (U = 1.7 eV on Mn)", "program": "dft", "known_error": "On oxides and halides with a U in our tests, it missed measured formation enthalpies by 0.03 eV per atom and volumes by 1% on average. Its competing phases and elements may have used any of our builds. Put on one zero, their energies agreed within 0.13 meV per atom in nine of ten, but about one magnetic run in fifty ended in another state."}, "notes": ["A learned potential took the relaxation's first steps, and DFT finished it. No distortion of lower symmetry was looked for, except any that an order of spins or orbitals brings, so the crystal may be unstable against one.", "The hull is built from a list of measured and predicted phases of these elements, in the same method. Most of those were relaxed by a learned potential and then loosely by DFT, which in a few left the potential's cell as it was.", "The energies of the metals with a U, and of O₂, F₂ and Cl₂, each have a shift that is fitted to measured formation enthalpies.", "The formation energy is relative to fcc Ag, hcp Mg, Mn's fitted energy and Cl₂'s fitted energy.", "Our list of phases has no other structure of this formula, so none was compared.", "r²SCAN+U can choose the wrong magnetic order, or give one to a crystal that really has none."], "caution": "Some of these results are doubtful; see the notes after them.", "structure": {"cell": {"a": 6.298, "c": 11.687}, "sites": [["Ag", "2b", 0, 0, 0], ["Mg", "2c", "1/3", "2/3", 0.25], ["Mn", "2d", "2/3", "1/3", 0.25], ["Cl", "12i", 0.0066, 0.3528, 0.6314]], "relaxed_in": "r²SCAN+U (U = 1.7 eV on Mn)", "before_relaxation": {"source": "a calculated one from the Alexandria database", "space_group": "P-31c", "cell": {"a": 6.315, "c": 11.969}, "sites": [["Ag", "2b", 0, 0, 0], ["Mg", "2c", "1/3", "2/3", 0.25], ["Mn", "2d", "2/3", "1/3", 0.25], ["Cl", "12i", 0.0132, 0.362, 0.6347]]}}, "values": {"formation_energy_eV_per_atom": -1.411, "energy_above_hull_meV_per_atom": 23, "band_gap_eV": 0.0, "states_at_fermi_level_per_eV_per_atom": 0.24, "unenhanced_sommerfeld_coefficient_mJ_per_K2_per_mol_of_atoms": 0.56, "density_g_per_cm3": 3.31, "volume_Å3_per_atom": 22.31, "magnetic_order": "ferromagnetic", "kind_of_order_is_decided_in_this_method": true, "net_moment_μB_per_formula_unit": 4.0, "dimensions_of_bonding": 3, "is_polar": false, "nearest_neighbours_Å": {"Mn–Cl": 2.45, "Mg–Cl": 2.5, "Ag–Cl": 2.68}, "neighbours": {"Ag": "6 Cl at 2.68 Å [AgCl₆ octahedron]", "Mg": "6 Cl at 2.50 Å [MgCl₆ octahedron, angles 84 to 92°]", "Mn": "6 Cl at 2.45 Å [MnCl₆ octahedron]", "Cl": "1 Mn at 2.45 Å, 1 Mg at 2.50 Å and 1 Ag at 2.68 Å"}, "shortest_distances_of_other_pairs_Å": {"Mg–Mn": 3.64}, "lowest_mixture_of_other_formulas": [{"formula": "MgCl2", "space_group": "R-3m", "share_of_atoms": 0.333, "formation_energy_eV_per_atom": -2.148, "structure_is_from": "the Materials Project"}, {"formula": "Ag3Cl5", "space_group": "C2/m", "share_of_atoms": 0.296, "formation_energy_eV_per_atom": -0.569, "structure_is_by_analogy": true}, {"formula": "MnCl2", "space_group": "R-3m", "share_of_atoms": 0.222, "formation_energy_eV_per_atom": -1.637, "structure_is_from": "the Materials Project"}, {"formula": "MnCl3", "space_group": "P-1", "share_of_atoms": 0.148, "formation_energy_eV_per_atom": -1.249, "structure_is_by_analogy": true}], "energy_above_that_mixture_meV_per_atom": 23}, "notes_on_the_results": {"notes": ["The states at the Fermi level are averaged over about 0.1 eV. Its bands overlap so little that this average may be what gives it most of them, so they and the Sommerfeld coefficient are only rough.", "Through its 6 Cl, Ag shares corners with 6 Mg and 6 Mn. Through its 6 Cl, Mg shares edges with 3 Mn, and corners with 6 Ag. Through its 6 Cl, Mn shares edges with 3 Mg, and corners with 6 Ag.", "The Mn ions lie on a symmetry axis and, by a rough count from the net moment, may have their d level partly filled. Uniform strains that split it led to no clearly lower state, but no run started from a Jahn–Teller distortion that alternates from ion to ion. So r²SCAN+U could have missed a gap that needs such a distortion, or an order of the orbitals or charges.", "Occupations of the d shells' natural orbitals, out of 1 for each spin, with U = 1.7 eV on Mn: Mn, majority 1.00 × 3, 0.90 × 2 and minority 0.14 × 2, 0.04 × 3.", "The electrons with a U may settle in several states, and this is the lowest that a search found in this cell.", "It has no gap, as the valence and conduction bands overlap, by at least 0.20 eV.", "The crystal comes out as a metal with its U, which suits insulators: a U favours moments, and an order of charges or orbitals that would open a gap can be missed."]}, "run_times": {"relaxation_and_ground_state": ["The learned potential PET-OMat, first guess at the structure, which DFT may not use (18 atoms): 13 s on 4 vCPUs (AMD EPYC).", "r²SCAN+U single point, 12 runs (18 atoms, spin-polarised): from 18 s to 76 s (both of those: 32 k-points) on 4 vCPUs (Intel Xeon), summing to 8.7 min.", "r²SCAN+U single point, 12 runs (spin-polarised): from 5 s (18 atoms, 48 k-points, light settings) to 3.0 min (36 atoms, 128 k-points) on 16 vCPUs, summing to 7.0 min.", "r²SCAN+U search for the lowest filling of the orbitals, 2 runs (18 atoms, 12 k-points, spin-polarised, light settings): 29 to 33 s each on 4 vCPUs (Intel Xeon).", "r²SCAN+U relaxation (18 atoms, 144 k-points, spin-polarised, 5 steps): 14 s on 16 vCPUs (AMD EPYC).", "r²SCAN+U single point with band energies, 5 runs (18 atoms, 320 k-points, spin-polarised): from 15 s (bands at 38 k-points) to 79 s (bands at 60 k-points) on 16 vCPUs, summing to 3.9 min.", "Together these used 3.6 vCPU-hours."]}}